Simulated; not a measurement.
{"formula": "EuUO3", "space_group": "Pnma", "property": "magnetic ground state among collinear orders", "method": {"name": "r²SCAN+U (U = 1 eV on uranium)", "program": "dft", "known_error": "On oxides and halides of Ce and uranium we have tested it on only two measured magnets, which are too few to give its error."}, "notes": ["The moments are spins alone, and a site's is that within a sphere whose radius is about 0.4 of its atom's shortest bond.", "A label such as O1 counts that element's sites, in the structure's order.", "The values with spin–orbit coupling rest on a further run, with no atom moved and the spins started along c. All the others leave it out. A small change in an actinide's spin doesn't show that the coupling matters little.", "r²SCAN can make the volume of a compound of divalent Eu 5% too small.", "The moments on uranium are the spins alone, without the orbital moment, which opposes the spin and is usually as large or larger. The real moments on uranium, and their order, may be quite different, or they may vanish.", "r²SCAN puts europium's filled 4f states too high, so the real gap may be much wider than r²SCAN's.", "The ground state's two gaps alone don't show whether spin–orbit coupling has inverted the bands.", "With spin–orbit coupling a gap in r²SCAN+U is usually too narrow, unless the bands are inverted, so it needn't be nearer the real one than the gap without."], "caution": "Some of these results are doubtful; see the notes after them.", "structure": {"cell": {"a": 6.151, "b": 8.576, "c": 6.013}, "sites": [["Eu", "4c", 0.0494, 0.25, 0.4853], ["U", "4a", 0, 0, 0], ["O", "4c", 0.4473, 0.25, 0.6246], ["O", "8d", 0.1975, 0.5643, 0.6973]], "relaxed_in": "r²SCAN+U (U = 1 eV on uranium)", "starting_structure": "a calculated one from the Materials Project"}, "values": {"magnetic_order": "ferromagnetic", "kind_of_order_is_decided_in_this_method": true, "net_moment_μB_per_formula_unit": 9.0, "magnetisation_T": 1.32, "site_moments_μB": {"Eu": 6.65, "U": 1.73, "O1": -0.05, "O2": -0.05}, "with_spin_orbit": {"sizes_of_spin_moments_μB": {"Eu": 6.62, "U": 1.64}, "net_spin_moment_μB_per_formula_unit": 8.88}, "without_it_on_the_same_k_points": {"sizes_of_spin_moments_μB": {"Eu": 6.65, "U": 1.73}, "net_spin_moment_μB_per_formula_unit": 9.0}, "list_of_orders": [{"order": "parallel spins", "energy_meV_per_magnetic_atom": 0}, {"order": "spins opposed in 1/6 of the U–U pairs at 4.30 Å, none at 6.01 Å and none at 6.15 Å", "energy_meV_per_magnetic_atom": 7.9}, {"order": "spins opposed in 1/3 of the U–U pairs at 4.30 Å, half at 6.01 Å and half at 6.15 Å", "energy_meV_per_magnetic_atom": 9.1}, {"order": "spins opposed in 1/3 of the U–U pairs at 4.30 Å, all at 6.01 Å and none at 6.15 Å", "energy_meV_per_magnetic_atom": 9.8}, {"order": "spins opposed in all of the U–U pairs at 4.30 Å, none at 6.01 Å and none at 6.15 Å", "energy_meV_per_magnetic_atom": 18.6}, {"order": "Eu opposed to U", "energy_meV_per_magnetic_atom": 29}]}, "ground_state": {"method": "r²SCAN+U", "program": "dft", "energy_above_hull_meV_per_atom": 29}, "notes_on_the_results": {"notes": ["By their coarse meshes of k-points, the list's energies can be several meV off.", "The pairs of U spins that O bridges at over 140° are U–O–U at 4.30 Å (143°).", "This is the lowest state found from 13 collinear starts. The list's distances and energies, per Eu or U atom, are from rougher runs with fewer k-points, on the structure relaxed from parallel spins. With the full k-points, and relaxed only where that promised a gain, the best other state lies 7.9 meV per Eu or U atom higher. The list leaves out further states, from +13.6 up.", "The electrons with a U may settle in several states, and this is the lowest that a search found in this cell."]}}